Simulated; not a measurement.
{"formula": "LuSi", "space_group": "Cmcm", "property": "relaxed structure and ground state", "method": {"name": "OFR2", "program": "VASP 6.6.1", "in_general": "The crystal is relaxed with density functional theory in VASP, a plane-wave PAW code, using OFR2, a meta-GGA functional that takes the density's Laplacian in place of the orbitals' kinetic energy, with spin. DFT starts from a learned potential's guess (PET-MAD or PET-OMat) where that lies near the starting structure, and from the starting structure too where the guess goes far. A few collinear magnetic orders are tried wherever a moment survives, and the relaxation keeps the starting symmetry unless such an order lowers it. All this is at 0 K, for perfectly ordered crystals, without zero-point energy, spin–orbit coupling, a Hubbard U or long-range dispersion forces. VASP gives the energies, forces and stresses, and our own optimiser moves the atoms and the cell, with the stress corrected for the finite cutoff. In our tests 14 of 17 magnets with up to four atoms gave a result, for 4 to 38 core-hours each, and most larger ones hadn't after three hours on 16 CPUs. Its stress missed its energy's slope by enough to move the volumes of elemental H, Mn and Fe by 4 to 5%, and its forces on Zr were noisy by up to 0.08 eV/Å. Two elements that it doesn't take here converged in it to energies that seem too low by over 0.1 eV per atom, and a compound could do the same.", "caveats": ["In our tests this functional took one or more elements, which it isn't run on, to energies that seem too low by over 0.1 eV per atom. A compound could do the same."]}, "values": {"volume_Å3_per_atom": 19.57, "density_g_per_cm3": 8.62, "formation_energy_eV_per_atom": -0.825, "band_gap_eV": 0.0, "magnetic_order": "none"}, "structure": {"cell": {"a": 4.112, "b": 10.187, "c": 3.737}, "sites": [["Lu", "4c", 0, 0.1402, 0.25], ["Si", "4c", 0, 0.4206, 0.25]], "relaxed_in": "OFR2", "starting_structure": "a calculated one from the Materials Project", "before_relaxation": {"space_group": "Cmcm", "cell": {"a": 4.155, "b": 10.261, "c": 3.744}, "sites": [["Lu", "4c", 0, 0.1407, 0.25], ["Si", "4c", 0, 0.4216, 0.25]]}}, "notes_on_the_results": {"notes": ["Relaxed LuSi: space group Cmcm, 4 atoms in the primitive cell, 19.57 Å³ per atom, 8.62 g/cm³", "Neighbours: Lu has 7 Si (4 at 2.85, 1 at 2.86 and 2 at 3.04 Å) and 6 Lu (2 at 3.41 and 4 at 3.57 Å). Si has 2 Si at 2.47 Å (98° apart) and 7 Lu (4 at 2.85, 1 at 2.86 and 2 at 3.04 Å).", "Formation energy: −0.825 eV per atom, from hcp Lu (space group P6_3/mmc) and Si (space group Fd-3m).", "Magnetism: no moments. No lower state came from starting with parallel spins.", "Band gap (OFR2): none, so it is a metal. The density of states at the Fermi level, averaged over about 0.1 eV, is 0.45 per eV per atom."]}, "run_times": {"this_calculation": ["VASP, OFR2 single point, 3 runs (4 atoms, light settings): from 81 s (336 k-points) to 4.4 min (336 k-points, spin-polarised) on 4 vCPUs, summing to 8.1 min.", "The learned potential PET-OMat, finite-difference Hessian to precondition DFT's relaxation, 2 runs (4 atoms): 8 to 12 s each on 4 vCPUs (AMD EPYC).", "VASP, OFR2 relaxation, 2 runs (4 atoms): 3.4 min (240 k-points, 4 steps) and 8.6 min (1,408 k-points, 3 steps) on 16 vCPUs (AMD EPYC).", "VASP, OFR2 single point with band energies (4 atoms, 576 k-points, bands at 250 k-points): 3.6 min on 16 vCPUs (AMD EPYC).", "Together these used 4.7 vCPU-hours."]}}